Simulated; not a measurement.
{"formula": "TlAg2AlSe4", "space_group": "I-4", "property": "relaxed structure and formation energy", "method": {"name": "r²SCAN+rVV10", "program": "dft"}, "notes": ["A learned potential took the relaxation's first steps, and DFT finished it. No distortion of lower symmetry was looked for, except any that an order of spins or orbitals brings, so the crystal may be unstable against one.", "The values with spin–orbit coupling rest on a further run, with no atom moved. All the others leave it out.", "The hull is built from a list of measured and predicted phases of these elements, in the same method. Most of those were relaxed by a learned potential and then loosely by DFT, which in a few left the potential's cell as it was.", "In our tests the cohesive energies of 22 transition metals missed by 0.4 eV per atom on average, and a compound carries its elements' errors in proportion.", "Without spin–orbit coupling, which lowers free atoms of Tl, Pb, Bi and Po, the cohesive energy is too high.", "A label such as Ag1 counts that element's sites, in the structure's order.", "The formation energy is relative to hcp Tl, fcc Ag, fcc Al and trigonal Se.", "Our list of phases has no other structure of this formula, so none was compared.", "r²SCAN+rVV10 puts Cu's and Ag's filled d levels too high, so such a compound's gap is typically 0.6 to 1.1 eV too narrow, and can close."], "caution": "Some of these results are doubtful; see the notes after them.", "structure": {"cell": {"a": 6.06, "c": 11.517}, "sites": [["Tl", "2a", 0, 0, 0], ["Ag", "2b", 0, 0, 0.5], ["Ag", "2c", 0, 0.5, 0.25], ["Al", "2d", 0, 0.5, 0.75], ["Se", "8g", 0.2288, 0.2638, 0.6348]], "relaxed_in": "r²SCAN+rVV10", "before_relaxation": {"source": "a calculated one, made by putting other elements into a structure from the Materials Project or the Crystallography Open Database and relaxing it with the learned potential PET-OMat", "space_group": "I-4", "cell": {"a": 6.142, "c": 11.778}, "sites": [["Tl", "2a", 0, 0, 0], ["Ag", "2b", 0, 0, 0.5], ["Ag", "2c", 0, 0.5, 0.25], ["Al", "2d", 0, 0.5, 0.75], ["Se", "8g", 0.2274, 0.2626, 0.6352]]}}, "values": {"formation_energy_eV_per_atom": -0.459, "energy_above_hull_meV_per_atom": 33, "cohesive_energy_eV_per_atom": 3.36, "band_gap_eV": 0.46, "gap_is_direct": true, "least_direct_gap_eV": 0.46, "density_g_per_cm3": 5.99, "volume_Å3_per_atom": 26.44, "magnetic_order": "none", "formation_energy_with_spin_orbit_eV_per_atom": -0.454, "band_gap_with_spin_orbit_eV": 0.42, "least_direct_gap_with_spin_orbit_eV": 0.42, "dimensions_of_bonding": 3, "is_polar": false, "nearest_neighbours_Å": {"Al–Se": 2.39, "Ag–Se": 2.62, "Tl–Se": 2.68}, "neighbours": {"Tl": "4 Se at 2.68 Å [TlSe₄ tetrahedron]", "Ag1": "4 Se at 2.62 Å [AgSe₄ tetrahedron]", "Ag2": "4 Se at 2.65 Å [AgSe₄ tetrahedron, angles 105 to 120°]", "Al": "4 Se at 2.39 Å [AlSe₄ tetrahedron]", "Se": "1 Al at 2.39 Å, 2 Ag at 2.62 and 2.65 Å and 1 Tl at 2.68 Å"}, "lowest_mixture_of_other_formulas": [{"formula": "TlAlSe2", "space_group": "I4/mcm", "share_of_atoms": 0.5, "formation_energy_eV_per_atom": -0.878, "structure_is_from": "the Materials Project"}, {"formula": "AgSe2", "space_group": "Pa-3", "share_of_atoms": 0.25, "formation_energy_eV_per_atom": -0.088, "structure_is_by_analogy": true}, {"formula": "Ag2Se", "space_group": "P2_12_12_1", "share_of_atoms": 0.25, "formation_energy_eV_per_atom": -0.125, "structure_is_from": "the Materials Project"}], "energy_above_that_mixture_meV_per_atom": 33}, "notes_on_the_results": {"notes": ["With a gap as narrow as this crystal's, r²SCAN+rVV10 can put the wrong valley lowest, as it does in Ge.", "Through its 4 Se, Tl shares corners with 8 Ag and 4 Al. Through its 4 Se, each Ag shares corners with 4 Tl, 4 Ag (Ag–Se–Ag 105°) and 4 Al. Through its 4 Se, Al shares corners with 4 Tl and 8 Ag.", "No moments survive from a start with parallel spins.", "The band gap is direct, at Γ.", "Spin–orbit coupling changes the gap by at most a third, and on average narrows the direct gaps by under a third of the least one, so the bands are taken not to be inverted by it."], "on_the_method": {"known_error": "On compounds with a large volume per atom in our tests, it missed measured formation enthalpies by 0.06 eV per atom and volumes by 1.7% on average. Its competing phases and elements may have used any of our builds. Put on one zero, their energies agreed within 0.13 meV per atom in nine of ten, but about one magnetic run in fifty ended in another state."}}, "run_times": {"relaxation_and_ground_state": ["r²SCAN+rVV10 single point, 4 runs (8 atoms): from 14 s (4×4×4 k-mesh) to 25 s (6×6×6 k-mesh) on 4 vCPUs (Intel Xeon), summing to 77 s.", "r²SCAN+rVV10 relaxation (8 atoms, 5×5×5 k-mesh, 5 steps): 12 s on 16 vCPUs (Intel Xeon).", "r²SCAN+rVV10 single point with band energies (8 atoms, 5×5×5 k-mesh, bands at 97 k-points): 12 s on 16 vCPUs (Intel Xeon).", "r²SCAN+rVV10 single point with band energies, 2 runs (8 atoms, 5×5×5 k-mesh): 16 s (bands at 3 k-points) and 24 s (bands at 15 k-points) on 4 vCPUs (Intel Xeon).", "r²SCAN+rVV10+SOC single point with band energies, 2 runs (8 atoms, 4×4×4 k-mesh): 15 s (bands at 9 k-points) and 16 s (with a search for the band edges over many further k-points) on 16 vCPUs (Intel Xeon).", "Together these used 22 vCPU-minutes."]}}